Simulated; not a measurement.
{"formula": "K4ZnP2", "space_group": "R-3m", "property": "band gap under pressure", "method": {"name": "r²SCAN+rVV10, from cells of slightly less and more volume with the shape and atoms relaxed, at 0 K", "program": "dft", "known_error": "In our tests of r²SCAN on nine mostly stiff crystals without moments, the gap's dE/d ln V was on average 1.0 eV from the measured one and its dE/dP 7 meV per GPa, though a soft crystal's error per GPa can be many times that."}, "notes": ["The remaining notes are on the crystal's structure and ground state.", "The gap in r²SCAN+rVV10 is typically 20 to 30% too narrow, by our tests."], "values": {"gap_slope_with_pressure_meV_per_GPa": 129, "gap_slope_with_log_volume_eV": -2.51, "least_direct_gap_slope_with_log_volume_eV": -2.73, "hydrostatic_bulk_modulus_GPa": 19.4}, "structure": {"cell": {"a": 5.591, "c": 25.972}, "sites": [["K", "6c", 0, 0, 0.2084], ["K", "6c", 0, 0, 0.384], ["Zn", "3a", 0, 0, 0], ["P", "6c", 0, 0, 0.0844]], "relaxed_in": "r²SCAN+rVV10", "starting_structure": "a measured one from the Crystallography Open Database"}, "ground_state": {"method": "r²SCAN+rVV10", "program": "dft", "energy_above_hull_meV_per_atom": 0, "band_gap_eV": 1.31, "magnetic_order": "none"}, "notes_on_the_results": {"notes": ["With 2% less and more volume (steps of 0.02 in ln V), and the shape and atoms relaxed, the pressure changes by +0.41 and −0.37 GPa, which is a bulk modulus of 19.4 GPa. Each 1% of volume changes a by 0.36% and c by 0.27%.", "The r²SCAN+rVV10 gap changes by +50 meV when squeezed and by −50 meV when stretched, so dE/d ln V is −2.51 eV and dE/dP is 129.3 meV per GPa.", "The least direct gap changes by +55 meV when squeezed and by −54 meV when stretched, so its dE/d ln V is −2.73 eV and its dE/dP is 140.7 meV per GPa."]}, "run_times": {"this_property": ["r²SCAN+rVV10 relaxation in a fixed cell, 5 runs (7 atoms, 196 k-points): from 5 s (1 step) to 11 s (4 steps) on 16 vCPUs (AMD EPYC), summing to 44 s.", "r²SCAN+rVV10 single point with band energies, 3 runs (7 atoms, 49 k-points, bands at 27 k-points): 7 to 9 s each on 4 vCPUs (AMD EPYC), summing to 24 s.", "Together these used 13 vCPU-minutes."]}}